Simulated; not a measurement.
{"formula": "Rb2Hg2SnTe4", "space_group": "C2/m", "property": "point defect", "of": {"defect": "Sn vacancy"}, "method": {"name": "HSE06 supercell at one k-point, with the atoms held where r²SCAN+rVV10 left them after a search in PBEsol, and corrected for its size", "program": "VASP 6.6.1, with our DFT code for the band gap and the permittivities, and pydefect 0.10.1 for the correction", "known_error": "This sort of defect wasn't checked systematically, but donors' levels deeper than 0.1 eV were 0.3 eV from measured ones on average, and anion vacancies' 0.5 eV; it binds localised holes less deeply than our study in r²SCAN, by up to 2 eV in the widest gaps."}, "notes": ["Charges from +2 to −2 were calculated, in a supercell of 54 atoms whose images lie 12.1 Å apart. There, at one mean-value k-point, away from Γ, VASP relaxed 22 defect structures with PBEsol, and then, with r²SCAN+rVV10, the best at each charge that the defect held. A relaxation stops, often at its first step in the second functional, once it is predicted to gain under 4 meV more in the first or 8 meV in the second, and that gain is counted. One that runs out of steps may have up to 50 meV left. The size correction (after Kumagai and Oba) uses a static permittivity of 11 to 76 by axis.", "VASP then ran HSE06 on four of the defect's structures and on the perfect cell, with the atoms held. Those are the states that were stable in r²SCAN or might become so, and the hybrid hasn't tested any other charge. The valence-band top is the perfect cell's highest level, moved by r²SCAN's step from its k-point to the true top, and the gap of 0.7 eV is HSE06's by our DFT code. These values leave out spin–orbit coupling, which hardly changes the ground state's gap.", "Only the nearest neighbours are listed, so longer bonds may be left out."], "caution": "Some of these results are doubtful; see the notes after them.", "values": {"host_band_gap_eV": 0.75, "stable_charges": null, "transition_levels": [{"charges": "-1/-2", "above_valence_band_eV": null, "below_conduction_band_eV": null}]}, "structure": {"cell": {"a": 17.044, "b": 4.646, "c": 8.559, "beta": 109.46}, "sites": [["Rb", "4i", 0.1297, 0, 0.5712], ["Hg", "4i", 0.334, 0, 0.0225], ["Sn", "2a", 0, 0, 0], ["Te", "4i", 0.2006, 0, 0.1894], ["Te", "4i", 0.4922, 0, 0.2533]], "relaxed_in": "r²SCAN+rVV10", "starting_structure": "a calculated one from the Alexandria database"}, "ground_state": {"method": "r²SCAN+rVV10", "program": "our DFT code", "energy_above_hull_meV_per_atom": 28, "magnetic_order": "none"}, "notes_on_the_results": {"notes": ["A carrier is widely spread in the hybrid. In so small a cell its exchange with itself and the size correction then make its level too deep, so that isn't settled. In our tests such acceptors came out 0.15 to 0.35 eV deeper than measured.", "A charge of +2 isn't counted, since its last carriers are probably the band's own, which only so small a cell holds near the defect.", "As the Fermi level rises through the gap, the defect's charge seems to go from +2 to −1, then −2. (+2/−1) isn't settled: at a charge of 0, a further hole may well be held like the one before it, but this method can't show by how much. The charge of +2 may not be stable at all, since the state at a charge of 0 may lie lower. (−1/−2) isn't settled, and came out 0.05 eV above the valence-band top and 0.70 eV below the conduction-band bottom.", "Counting from the valence-band top, the study from r²SCAN+rVV10's energies, in the same gap, has (0/−1) not settled; (−1/−2) at 0.09 eV. That study's energy at a charge of −1 isn't plain r²SCAN's, whose self-interaction tends to spread a carrier. The trapped hole's energy is taken from its orbital, as calculated in the same structure without that carrier.", "At a charge of −2, one Hg atom nearby moves 1.7 Å towards the site, and then has 4 Te at 2.75 to 3.08 Å, while 3 other Hg atoms move 1.6 to 1.7 Å. At a charge of −1, with one unpaired electron and 72% of the atoms' spin on one Sn and four Te, one Hg atom nearby moves 1.7 Å towards the site, and then has 4 Te at 2.75 to 3.11 Å, while 3 other Hg atoms move 1.6 to 1.7 Å. At a charge of +2, one Hg atom nearby moves 1.9 Å, and then has 4 Te at 2.75 to 2.94 Å, while 3 other Hg atoms move 1.3 to 1.7 Å, and two Te have formed a bond of 2.79 Å.", "At a charge of −1 a carrier has a wide orbital, which in so small a cell gains up to 0.07 eV too much by exchange with itself, so it may be bound that much less.", "At a charge of 0 at least one starting structure didn't settle, or rearranged the whole cell, and is left out. At a charge of 0 or above, the vacancy's holes can bond the anions around it in many ways. So further starting structures brought those anions together, or moved one towards the empty site. The most promising new structures, if any, were also relaxed in r²SCAN+rVV10, and count where it finds them clearly lower. A still lower one isn't ruled out.", "These further numbers aren't settled. By HSE06's own states, at +2, 0, −1 and −2, (0/−1) lies 0.05 eV inside the valence band, and (+2/−1) lies 0.02 eV above the valence-band top. The energy of so spread a hole depends on the cell. At its one k-point, the perfect crystal's highest filled level lies 0.23 eV below the valence-band top, and the hole gains up to 0.07 eV by exchange with itself.", "The remaining notes are on the crystal's structure and ground state.", "In r²SCAN+rVV10, a gap as narrow as this crystal's is often half the real one, or less."]}, "run_times": {"this_property": ["Our DFT code, r²SCAN single point, 2 runs (9 atoms): 14 s (36 k-points) and 34 s (135 k-points) on 4 vCPUs (Intel Xeon).", "Our DFT code, r²SCAN single point with band energies, 2 runs (9 atoms, 80 k-points): 13 s (bands at 63 k-points) and 17 s (bands at 142 k-points) on 16 vCPUs (Intel Xeon).", "Our DFT code, r²SCAN single point with band energies, 2 runs (9 atoms, 80 k-points): 36 s (bands at 4 k-points) and 46 s (bands at 30 k-points) on 4 vCPUs (Intel Xeon).", "Our DFT code, HSE06 single point with band energies (9 atoms, 72 k-points, bands at 7 k-points): 3.4 min on 32 vCPUs (Intel Xeon).", "Our DFT code, r²SCAN DFPT Γ-point phonons, permittivity and Born charges with their ground state (9 atoms, 80 k-points, 640-point k-mesh for the density and further k-points of its own for the field's response): 5.3 min on 16 vCPUs (Intel Xeon).", "Our DFT code, r²SCAN DFPT Γ-point phonons with their ground state (9 atoms, 288 k-points): 3.2 min on 16 vCPUs (Intel Xeon).", "pydefect, finite-size charge corrections, 25 runs: 2 to 9 s each on 4 vCPUs, summing to 82 s.", "Its runs, timed or not, include those on the perfect crystal, and the semilocal search for the defect's structures."]}}